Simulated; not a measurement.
{"formula": "Bi2Ge3O9", "space_group": "P6_3/m", "property": "the elastic constants, and the bulk, shear and Young's moduli", "method": {"name": "small strains, starting from the crystal as relaxed in AM05", "program": "VASP 6.6.1", "run_in": "AM05", "as_run": ["VASP strained the relaxed crystal, in AM05."], "in_general": "The cell is strained slightly along each independent direction, its atoms are relaxed, and the elastic constants are read from the stresses, in the ground state's own method and magnetic order. The moduli are Hill's means for a dense polycrystal at 0 K. They say how a perfect crystal gives at first, and nothing of when it yields or breaks. Our DFT code, VASP or ABINIT gives the forces and stresses, and our own scripts fit the constants to them. Outside our DFT code they also relax the atoms, and they correct VASP's stress for its cutoff."}, "notes": ["VASP strained the relaxed crystal, in AM05."], "structure": {"cell": {"a": 7.005, "c": 10.07}, "sites": [["Bi", "4f", "1/3", "2/3", 0.0209], ["Ge", "6h", 0.29, 0.0702, 0.25], ["O", "6h", 0.063, 0.7964, 0.25], ["O", "12i", 0.0734, 0.6467, 0.6047]], "relaxed_in": "AM05", "starting_structure": "a measured one from the Crystallography Open Database"}, "values": {"bulk_modulus_in_GPa": 39, "shear_modulus_in_GPa": 31, "Young's_modulus_in_GPa": 73}, "notes_on_the_results": {"notes": ["Elastic constants in GPa (atoms relaxed under strains of about 1%, x along a and y in the plane of a and b): C₁₁ = 92.7, C₁₂ = 11.3, C₁₃ = 20.9, C₃₃ = 64.8, C₄₄ = 25.8.", "A polycrystal, by Hill's mean: bulk modulus 39.3 GPa, shear modulus 30.8 GPa, Young's modulus 73.2 GPa, Poisson's ratio 0.19."]}, "run_times": {"this_calculation": ["The learned potential PET-OMat, finite-difference Hessian to precondition DFT's relaxation, 5 runs (28 atoms): 8 to 12 s each on 4 vCPUs (Intel Xeon), summing to 50 s.", "VASP, AM05 relaxation in a fixed cell for the elastic constants, 5 runs (28 atoms, 48 k-points): from 3.2 min (2 steps) to 27 min (5 steps) on 32 vCPUs, summing to 53 min.", "Together these used 28 vCPU-hours."]}}